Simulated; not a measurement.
{"material": "P6₃/mmc La(0001) on Fm-3m VN(100)", "family": "joints between two conductors", "design": {"substrate": "VN", "film": "La", "fit": 1}, "method": "One abrupt interface between two stoichiometric slabs in vacuum, at 0 K, with the film strained to the substrate. Indices are on the axes of each space group's standard setting. Each crystal was relaxed beforehand in r²SCAN+rVV10 in VASP. The learned potential PET-MAD ranked its faces and endings, and with D3 chose the arrangement, and but for magnetic metals and some other magnets set the film's thinning and inner displacements and each slab's far face, which DFT holds as they are. r²SCAN+rVV10 in our DFT code (PAW, 480 eV, dipole correction) relaxed up to 6 Å on each side of the interface, and the same atoms of each slab alone, for up to three pairs of endings. The values are those of the pair with the highest work of separation less the cost of its two cuts, which is the potential's less what the bare slabs gain in DFT.", "check_against_measurements": {"summary": "The works were compared with published values for 30 pairs. The 6 pairs of solid elements, whose values rest on estimated surface energies, were 0.27 J/m² off (root mean square), but the 24 of a metal on a carbide, nitride or boride, mostly measured as liquid drops and then raised by 28% (the median by which the solid metals' calculated surface energies exceed their liquids' measured surface tensions), were 1.3 J/m² too high on average, and their differences hardly beat predicting none (1.15 against 1.26 J/m²). The work functions of 41 faces, nearly all of elements, were 0.31 eV off, and 0.11 eV too low on average. Works between other compounds, and the distance, are unchecked. About a fifth of the library was added after this comparison: most of its magnets, ordered alloys and semimetals, every crystal of over 24 atoms, and those with Pr, Nd or a noble gas.", "properties": {"work of separation": {"bar": "missed, with an error in a change of 1.18 J/m², against a bar of 0.45 and 1.44 for predicting no change", "least_change_taken_as_resolved": "1.45 J/m²"}, "contact potential": {"bar": "missed, with an error in a change of 0.41 eV, against a bar of 0.30 and 0.82 for predicting no change", "least_change_taken_as_resolved": "0.45 eV"}}}, "warnings": ["VN is taken to have no magnetic order, and so has no spin here, whether or not r²SCAN would give it a moment.", "Nothing tests how far the two crystals would react in time, or whether this interface could be grown. Other faces, endings or oxygen contents can give very different values."], "caution": "Some of these results are doubtful; see the notes after them.", "substrate": {"formula": "VN", "space_group": "Fm-3m", "lattice_lengths_A": [4.099, 4.099, 4.099], "face": "(100)", "cells_in_the_ending": 1, "outer_planes_before_relaxing": "VN, VN at 2.0 Å", "on_the_relaxed_bare_face": "each element's outermost atom lies at a depth of 0.0 Å for N and 0.3 Å for V", "bare_work_function_eV": 3.75}, "film": {"formula": "La", "space_group": "P6_3/mmc", "lattice_lengths_A": [3.75, 3.75, 11.956], "face": "(0001)", "cells_in_the_ending": 1, "outer_planes_before_relaxing": "La, La at 3.0 Å", "note": "The lattice lengths are the unstrained crystal's, and the bare levels the strained film's.", "bare_work_function_eV": 3.35}, "fit": "10 cells of La(0001) on 15 of VN(100), with [1-100] along [01-3], in 126.0 Å² and 220 atoms; the film is strained by +3.7% and −0.2% in the plane and −1.9% along its normal", "values": {"work_of_separation_J_per_m2": 2.23, "shortest_distance_across_A": 2.43, "contact_potential_eV": -0.39}, "standard_errors": {}, "definitions": {"work_of_separation_J_per_m2": "The energy to part the interface into two relaxed slabs, with the film still strained.", "shortest_distance_across_A": "The shortest distance between an atom of the substrate and one of the film.", "contact_potential_eV": "The film's work function less the substrate's, on the bare faces that join."}, "search": ["the learned potential PET-MAD, with D3's dispersion, relaxed 32 placings, and has a work of separation of 2.21 J/m² for this one", "VN ends, before relaxing and in one cell of its face, in VN, VN at 2.0 Å", "La ends, before relaxing and in one cell of its face, in La, La at 3.0 Å"], "other_endings": [], "bonding": "shortest distance across 2.43 Å (La–N, the film's atom first); contacts within 1.17 times their covalent radii and 0.7 Å of both atoms' shortest: La–N 14.3 per nm² at 2.43–3.18 Å, La–V 7.9 per nm² at 2.77–3.18 Å", "structure": {"cell_A": [[2.899, 5.797, 0.0], [-17.392, 8.696, 0.0], [0.0, 0.0, 34.56]], "symbols": "V N V N V N V N V N V N V N V N V N V N V N V N V N V N V N V N V N V N V N V N V N V N V N V N V N V N V N V N V N V N V N V N V N V N V N V N V N V N V N V N V N V N V N V N V N V N V N V N V N V N V N V N V N V N V N V N V N V N V N V N V N V N V N V N V N V N V N V N V N V N V N V N V N V N V N V N V N V N V N V N V N V N V N V N V N V N V N V N V N V N La La La La La La La La La La La La La La La La La La La La La La La La La La La La La La La La La La La La La La La La", "substrate_atoms": 180, "positions_from_the_learned_potential_A": [[-13.04, 10.15, 6.86], [-14.49, 11.6, 6.61], [-14.49, 8.69, 8.66], [-13.04, 10.14, 8.77], [-13.04, 10.15, 10.81], [-14.49, 8.7, 10.81], [-14.26, 8.74, 12.73], [-12.79, 10.12, 12.86], [-12.76, 10.1, 15.02], [-14.3, 8.71, 14.84], [-14.45, 8.58, 16.8], [-12.89, 10.13, 16.96], [-13.04, 13.05, 6.86], [-17.39, 8.7, 6.61], [-14.49, 11.59, 8.66], [-13.04, 13.04, 8.77], [-13.04, 13.04, 10.81], [-14.49, 11.6, 10.81], [-14.2, 11.5, 12.72], [-12.81, 13.01, 12.86], [-12.83, 13.02, 14.98], [-14.27, 11.55, 14.82], [-14.39, 11.76, 16.75], [-12.9, 12.99, 17.14], [-10.15, 7.25, 6.86], [-11.59, 8.7, 6.61], [-8.69, 11.59, 8.66], [-10.14, 7.24, 8.77], [-10.15, 7.25, 10.81], [-11.6, 5.8, 10.81], [-11.36, 5.8, 12.75], [-9.92, 7.2, 12.91], [-9.94, 7.21, 15.09], [-11.42, 5.76, 14.88], [-11.53, 5.86, 16.84], [-9.99, 7.2, 17.23], [-10.15, 10.15, 6.86], [-11.59, 11.6, 6.61], [-11.59, 8.69, 8.66], [-10.14, 10.14, 8.77], [-10.15, 10.15, 10.81], [-11.6, 8.7, 10.81], [-11.27, 8.64, 12.72], [-9.92, 10.12, 12.88], [-10.01, 10.12, 15.04], [-11.39, 8.64, 14.86], [-11.48, 8.57, 16.84], [-9.98, 10.07, 17.05], [-13.04, 7.25, 6.86], [-14.49, 8.7, 6.61], [-11.59, 11.59, 8.66], [-13.04, 7.24, 8.77], [-13.04, 7.25, 10.81], [-11.6, 11.6, 10.81], [-11.26, 11.57, 12.72], [-12.84, 7.26, 12.88], [-12.88, 7.24, 15.03], [-11.4, 11.58, 14.84], [-11.37, 11.52, 16.81], [-12.95, 7.23, 17.13], [-7.25, 7.25, 6.86], [-8.69, 8.7, 6.61], [-8.69, 5.79, 8.66], [-7.24, 7.24, 8.77], [-7.25, 7.25, 10.81], [-8.7, 5.8, 10.81], [-8.37, 5.81, 12.72], [-7.02, 7.27, 12.9], [-7.05, 7.26, 15.06], [-8.48, 5.79, 14.86], [-8.47, 5.86, 16.84], [-7.03, 7.22, 17.15], [-7.25, 10.15, 6.86], [-11.59, 5.8, 6.61], [-8.69, 8.69, 8.66], [-7.24, 10.14, 8.77], [-7.25, 10.15, 10.81], [-8.7, 8.7, 10.81], [-8.46, 8.66, 12.76], [-7.03, 10.14, 12.86], [-7.0, 10.17, 15.04], [-8.5, 8.7, 14.89], [-8.5, 8.59, 16.85], [-7.07, 10.16, 17.0], [-4.35, 4.35, 6.86], [-5.79, 5.8, 6.61], [-2.9, 8.69, 8.66], [-4.34, 4.35, 8.77], [-4.35, 4.35, 10.81], [-5.8, 2.9, 10.81], [-5.54, 2.87, 12.75], [-4.13, 4.36, 12.87], [-4.1, 4.36, 15.02], [-5.59, 2.94, 14.87], [-5.43, 2.82, 16.84], [-4.1, 4.42, 17.07], [-4.35, 7.25, 6.86], [-5.79, 8.7, 6.61], [-5.8, 5.79, 8.66], [-4.34, 7.24, 8.77], [-4.35, 7.25, 10.81], [-5.8, 5.8, 10.81], [-5.57, 5.81, 12.76], [-4.14, 7.24, 12.91], [-4.16, 7.27, 15.09], [-5.6, 5.78, 14.89], [-5.5, 5.89, 16.85], [-4.08, 7.3, 17.23], [-7.25, 4.35, 6.86], [-8.69, 5.8, 6.61], [-5.8, 8.69, 8.66], [-7.24, 4.35, 8.77], [-7.25, 4.35, 10.81], [-5.8, 8.7, 10.81], [-5.48, 8.69, 12.73], [-7.02, 4.34, 12.87], [-7.12, 4.32, 15.06], [-5.61, 8.69, 14.86], [-5.64, 8.64, 16.85], [-7.02, 4.33, 16.99], [-1.45, 4.35, 6.86], [-2.89, 5.8, 6.61], [-2.9, 2.9, 8.66], [-1.45, 4.35, 8.77], [-1.45, 4.35, 10.81], [-2.9, 2.9, 10.81], [-2.57, 2.91, 12.72], [-1.26, 4.4, 12.87], [-1.35, 4.39, 15.01], [-2.67, 2.9, 14.84], [-2.71, 3.01, 16.81], [-1.18, 4.36, 16.96], [-1.45, 7.25, 6.86], [-5.79, 2.9, 6.61], [-2.9, 5.79, 8.66], [-1.45, 7.24, 8.77], [-1.45, 7.25, 10.81], [-2.9, 5.8, 10.81], [-2.63, 5.9, 12.73], [-1.2, 7.28, 12.88], [-1.23, 7.3, 15.03], [-2.7, 5.85, 14.86], [-2.61, 5.9, 16.83], [-1.12, 7.25, 17.1], [-15.94, 10.15, 6.86], [0.0, 2.9, 6.61], [-14.49, 14.49, 8.66], [-15.94, 10.14, 8.77], [-15.94, 10.15, 10.81], [0.0, 0.0, 10.81], [-17.03, 8.68, 12.71], [-15.75, 10.18, 12.86], [-15.77, 10.18, 14.97], [-17.18, 8.68, 14.74], [-17.19, 8.68, 16.64], [-15.69, 10.1, 17.11], [1.45, 4.35, 6.86], [0.0, 5.8, 6.61], [0.0, 2.9, 8.66], [1.45, 4.35, 8.77], [1.45, 4.35, 10.81], [0.0, 2.9, 10.81], [0.19, 2.99, 12.74], [1.69, 4.34, 12.86], [1.66, 4.33, 14.95], [0.17, 2.94, 14.82], [0.31, 2.71, 16.76], [1.62, 4.36, 17.11], [-1.45, 1.45, 6.86], [-2.89, 2.9, 6.61], [0.0, 5.79, 8.66], [-1.45, 1.45, 8.77], [-1.45, 1.45, 10.81], [0.0, 5.8, 10.81], [0.26, 5.75, 12.74], [-1.23, 1.43, 12.86], [-1.24, 1.44, 14.97], [0.19, 5.79, 14.84], [0.41, 5.87, 16.79], [-1.17, 1.48, 17.14], [-15.76, 11.62, 27.95], [-16.7, 9.7, 25.22], [-15.77, 11.51, 22.26], [-13.69, 10.56, 19.29], [-1.85, 4.66, 27.95], [-2.78, 2.74, 25.22], [-1.87, 4.55, 22.31], [-0.4, 3.94, 19.3], [-1.56, 0.89, 27.95], [0.41, 4.77, 25.22], [1.39, 6.55, 22.23], [-17.17, 8.71, 19.35], [-5.33, 6.4, 27.95], [-6.26, 4.48, 25.22], [-5.32, 6.25, 22.24], [-3.93, 5.24, 19.54], [-5.04, 2.63, 27.95], [-3.07, 6.51, 25.22], [-2.12, 8.24, 22.29], [-0.61, 7.3, 19.59], [-8.8, 8.14, 27.95], [-9.74, 6.22, 25.22], [-8.71, 8.03, 22.32], [-7.02, 7.24, 19.67], [-8.51, 4.37, 27.95], [-6.55, 8.25, 25.22], [-5.59, 10.03, 22.46], [-6.87, 3.61, 19.39], [-12.28, 9.88, 27.95], [-13.22, 7.96, 25.22], [-12.22, 9.81, 22.32], [-10.15, 9.24, 19.5], [-11.99, 6.11, 27.95], [-10.03, 9.99, 25.22], [-11.95, 6.06, 22.27], [-10.1, 5.06, 19.41], [-15.47, 7.85, 27.95], [-13.51, 11.73, 25.22], [-15.46, 7.77, 22.24], [-13.46, 7.18, 19.65]], "relaxed_positions_A": [[-13.04, 10.15, 6.86], [-14.49, 11.6, 6.61], [-14.49, 8.69, 8.66], [-13.04, 10.14, 8.77], [-13.04, 10.15, 10.81], [-14.49, 8.7, 10.81], [-14.56, 8.75, 12.76], [-12.99, 10.12, 12.86], [-13.0, 10.1, 14.98], [-14.49, 8.66, 14.9], [-14.65, 8.62, 16.83], [-13.1, 10.13, 17.01], [-13.04, 13.05, 6.86], [-17.39, 8.7, 6.61], [-14.49, 11.59, 8.66], [-13.04, 13.04, 8.77], [-13.04, 13.04, 10.81], [-14.49, 11.6, 10.81], [-14.49, 11.44, 12.77], [-13.01, 12.98, 12.87], [-13.06, 12.98, 14.97], [-14.49, 11.56, 14.86], [-14.6, 11.74, 16.77], [-13.11, 12.99, 17.22], [-10.15, 7.25, 6.86], [-11.59, 8.7, 6.61], [-8.69, 11.59, 8.66], [-10.14, 7.24, 8.77], [-10.15, 7.25, 10.81], [-11.6, 5.8, 10.81], [-11.74, 5.77, 12.78], [-10.14, 7.19, 12.9], [-10.14, 7.19, 15.06], [-11.62, 5.75, 14.9], [-11.72, 5.85, 16.84], [-10.17, 7.2, 17.23], [-10.15, 10.15, 6.86], [-11.59, 11.6, 6.61], [-11.59, 8.69, 8.66], [-10.14, 10.14, 8.77], [-10.15, 10.15, 10.81], [-11.6, 8.7, 10.81], [-11.55, 8.54, 12.76], [-10.15, 10.04, 12.89], [-10.2, 10.06, 15.01], [-11.6, 8.64, 14.91], [-11.71, 8.51, 16.87], [-10.17, 10.03, 17.07], [-13.04, 7.25, 6.86], [-14.49, 8.7, 6.61], [-11.59, 11.59, 8.66], [-13.04, 7.24, 8.77], [-13.04, 7.25, 10.81], [-11.6, 11.6, 10.81], [-11.43, 11.57, 12.77], [-13.07, 7.29, 12.91], [-13.05, 7.23, 15.06], [-11.59, 11.58, 14.9], [-11.53, 11.53, 16.84], [-13.16, 7.23, 17.21], [-7.25, 7.25, 6.86], [-8.69, 8.7, 6.61], [-8.69, 5.79, 8.66], [-7.24, 7.24, 8.77], [-7.25, 7.25, 10.81], [-8.7, 5.8, 10.81], [-8.65, 5.77, 12.79], [-7.24, 7.25, 12.92], [-7.21, 7.25, 15.06], [-8.65, 5.8, 14.91], [-8.65, 5.89, 16.85], [-7.23, 7.22, 17.23], [-7.25, 10.15, 6.86], [-11.59, 5.8, 6.61], [-8.69, 8.69, 8.66], [-7.24, 10.14, 8.77], [-7.25, 10.15, 10.81], [-8.7, 8.7, 10.81], [-8.64, 8.66, 12.78], [-7.27, 10.18, 12.88], [-7.2, 10.22, 14.99], [-8.69, 8.68, 14.92], [-8.66, 8.57, 16.85], [-7.26, 10.18, 17.03], [-4.35, 4.35, 6.86], [-5.79, 5.8, 6.61], [-2.9, 8.69, 8.66], [-4.34, 4.35, 8.77], [-4.35, 4.35, 10.81], [-5.8, 2.9, 10.81], [-5.74, 2.87, 12.78], [-4.35, 4.41, 12.86], [-4.28, 4.41, 14.92], [-5.78, 2.92, 14.89], [-5.68, 2.78, 16.82], [-4.3, 4.43, 17.06], [-4.35, 7.25, 6.86], [-5.79, 8.7, 6.61], [-5.8, 5.79, 8.66], [-4.34, 7.24, 8.77], [-4.35, 7.25, 10.81], [-5.8, 5.8, 10.81], [-5.92, 5.77, 12.77], [-4.37, 7.25, 12.89], [-4.36, 7.25, 15.03], [-5.8, 5.78, 14.91], [-5.8, 5.86, 16.85], [-4.32, 7.28, 17.22], [-7.25, 4.35, 6.86], [-8.69, 5.8, 6.61], [-5.8, 8.69, 8.66], [-7.24, 4.35, 8.77], [-7.25, 4.35, 10.81], [-5.8, 8.7, 10.81], [-5.85, 8.74, 12.77], [-7.24, 4.3, 12.88], [-7.27, 4.28, 15.01], [-5.81, 8.69, 14.9], [-5.86, 8.62, 16.85], [-7.22, 4.3, 17.03], [-1.45, 4.35, 6.86], [-2.89, 5.8, 6.61], [-2.9, 2.9, 8.66], [-1.45, 4.35, 8.77], [-1.45, 4.35, 10.81], [-2.9, 2.9, 10.81], [-3.03, 2.89, 12.78], [-1.54, 4.34, 12.87], [-1.5, 4.35, 15.01], [-2.89, 2.89, 14.88], [-2.91, 3.0, 16.83], [-1.37, 4.34, 17.03], [-1.45, 7.25, 6.86], [-5.79, 2.9, 6.61], [-2.9, 5.79, 8.66], [-1.45, 7.24, 8.77], [-1.45, 7.25, 10.81], [-2.9, 5.8, 10.81], [-2.86, 5.94, 12.76], [-1.4, 7.21, 12.9], [-1.42, 7.26, 15.05], [-2.87, 5.83, 14.89], [-2.78, 5.98, 16.84], [-1.29, 7.25, 17.16], [-15.94, 10.15, 6.86], [0.0, 2.9, 6.61], [-14.49, 14.49, 8.66], [-15.94, 10.14, 8.77], [-15.94, 10.15, 10.81], [0.0, 0.0, 10.81], [-17.23, 8.7, 12.76], [-15.99, 10.19, 12.87], [-15.92, 10.12, 14.94], [-17.37, 8.68, 14.78], [-17.4, 8.66, 16.66], [-15.92, 10.09, 17.14], [1.45, 4.35, 6.86], [0.0, 5.8, 6.61], [0.0, 2.9, 8.66], [1.45, 4.35, 8.77], [1.45, 4.35, 10.81], [0.0, 2.9, 10.81], [-0.02, 3.09, 12.75], [1.55, 4.35, 12.86], [1.45, 4.36, 14.93], [0.0, 2.91, 14.83], [0.08, 2.71, 16.74], [1.41, 4.34, 17.16], [-1.45, 1.45, 6.86], [-2.89, 2.9, 6.61], [0.0, 5.79, 8.66], [-1.45, 1.45, 8.77], [-1.45, 1.45, 10.81], [0.0, 5.8, 10.81], [0.03, 5.64, 12.75], [-1.45, 1.45, 12.83], [-1.43, 1.45, 14.9], [-0.01, 5.8, 14.87], [0.2, 5.8, 16.8], [-1.38, 1.44, 17.19], [-15.86, 11.97, 28.29], [-16.8, 10.05, 25.56], [-15.75, 11.7, 22.33], [-13.63, 10.6, 19.33], [-1.94, 5.01, 28.29], [-2.88, 3.09, 25.56], [-1.95, 4.76, 22.51], [-0.58, 3.86, 19.34], [-1.66, 1.24, 28.29], [0.31, 5.12, 25.56], [1.38, 6.76, 22.56], [-17.2, 8.72, 19.43], [-5.42, 6.75, 28.29], [-6.36, 4.83, 25.56], [-5.23, 6.4, 22.59], [-4.03, 5.12, 19.49], [-5.13, 2.98, 28.29], [-3.17, 6.86, 25.56], [-2.25, 8.5, 22.56], [-0.69, 7.28, 19.57], [-8.9, 8.49, 28.29], [-9.84, 6.57, 25.56], [-8.84, 8.13, 22.59], [-7.09, 7.18, 19.72], [-8.61, 4.72, 28.29], [-6.65, 8.6, 25.56], [-5.58, 10.26, 22.52], [-7.08, 3.57, 19.39], [-12.38, 10.23, 28.29], [-13.32, 8.31, 25.56], [-12.2, 9.93, 22.55], [-10.31, 9.3, 19.47], [-12.09, 6.46, 28.29], [-10.13, 10.34, 25.56], [-11.83, 6.05, 22.62], [-10.2, 5.01, 19.42], [-15.57, 8.2, 28.29], [-13.61, 12.07, 25.56], [-15.61, 7.94, 22.65], [-13.56, 7.18, 19.67]], "largest_force_eV_per_A": 0.526}, "notes_on_the_results": {"warnings": ["The joined cell has rearranged, moving an atom of La in La by 3.3 Å, and another search could end elsewhere.", "Alone, the slab of La has rearranged, moving an atom of La by 1.9 Å, much as in the joined cell. Its bare levels are that slab's, and the work is measured against it.", "In the joined cell, through much of the slab of La, some distances between neighbours have changed by about 0.3 Å beyond any strain, so it may no longer have the structure that is named.", "Relaxation hadn't settled in the joined cell (0.53 eV/Å)."]}, "run_times": ["structure search with the learned potential PET-MAD and D3 (220 atoms): 337 s on 16 vCPUs (Intel Xeon).", "r²SCAN+rVV10 relaxation of a slab in our DFT code, 4 runs (40 to 220 atoms): 820 to 15,272 s each on 16 vCPUs (AMD EPYC, Intel Xeon).", "r²SCAN+rVV10 single point of a slab in our DFT code (220 atoms): 1,065 s on 60 vCPUs (Intel Xeon).", "r²SCAN+rVV10 relaxation of a slab in our DFT code, 2 runs (180 atoms): 1,352 to 2,190 s each on 16 vCPUs (Intel Xeon).", "r²SCAN+rVV10 single point of a slab in our DFT code (180 atoms): 251 s on 16 vCPUs (Intel Xeon).", "r²SCAN+rVV10 single point of a slab in our DFT code (40 atoms): 204 s on 16 vCPUs (Intel Xeon)."]}